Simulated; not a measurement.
{"formula": "K2Ni2(SO4)3", "space_group": "P2_13", "property": "band gap and magnetic moments under pressure", "method": {"name": "r²SCAN+U (U = 2.4 eV on Ni), from cells of slightly less and more volume with the shape and atoms relaxed, at 0 K", "program": "dft", "known_error": "In our tests of r²SCAN on nine mostly stiff crystals without moments, the gap's dE/d ln V was on average 1.0 eV from the measured one and its dE/dP 7 meV per GPa, though a soft crystal's error per GPa can be many times that, and those tests say nothing of a magnet's slopes."}, "notes": ["The remaining notes are on the crystal's structure and ground state.", "In our tests on oxides of divalent Mn or Ni, the gap in r²SCAN with a U was mostly too narrow, by up to 1.8 eV.", "r²SCAN+U can choose the wrong magnetic order, or give one to a crystal that really has none."], "caution": "Some of these results are doubtful; see the notes after them.", "structure": {"cell": {"a": 9.853}, "sites": [["K", "4a", 0.0499, 0.0499, 0.0499], ["K", "4a", 0.8151, 0.8151, 0.8151], ["Ni", "4a", 0.3358, 0.3358, 0.3358], ["Ni", "4a", 0.5938, 0.5938, 0.5938], ["S", "12b", 0.0207, 0.2175, 0.3774], ["O", "12b", 0.0049, 0.5547, 0.7562], ["O", "12b", -0.0003, 0.0757, 0.3308], ["O", "12b", 0.0357, 0.8101, 0.2256], ["O", "12b", 0.096, 0.8349, 0.7422]], "relaxed_in": "r²SCAN+U (U = 2.4 eV on Ni)", "starting_structure": "a measured one from the Crystallography Open Database"}, "values": {"gap_slope_with_pressure_meV_per_GPa": null, "gap_slope_with_log_volume_eV": null, "least_direct_gap_slope_with_log_volume_eV": null, "log_moment_slope_with_log_volume": -0.02, "hydrostatic_bulk_modulus_GPa": 67.0}, "ground_state": {"method": "r²SCAN+U", "program": "dft", "energy_above_hull_meV_per_atom": 0, "band_gap_eV": 4.25, "magnetic_order": "antiferromagnetic", "kind_of_order_is_decided_in_this_method": false}, "notes_on_the_results": {"notes": ["With 2% less and more volume (steps of 0.02 in ln V), and the shape and atoms relaxed, in the same magnetic order, the pressure changes by +1.40 and −1.28 GPa, which is a bulk modulus of 67.0 GPa.", "The r²SCAN+U gap changes by +54 meV when squeezed and by −66 meV when stretched. Those make no single slope. The squeezed side alone gives a dE/d ln V of −2.72 eV and the stretched side −3.29, and neither counts as a result.", "The least direct gap changes by +54 meV when squeezed and by −66 meV when stretched. Those make no single slope. The squeezed side alone gives a dE/d ln V of −2.72 eV and the stretched side −3.29, and neither counts as a result.", "The integral of the spin density's size, which is 0.21 μB per atom, changes by +0.04% when squeezed and by −0.04% when stretched, so d ln m/d ln V is −0.02.", "The remaining notes are on the crystal's structure and ground state.", "The magnetic order is undecided, since the lowest states are too close to rank with confidence."]}, "run_times": {"this_property": ["r²SCAN+U relaxation in a fixed cell, 6 runs (76 atoms, 54 k-points, spin-polarised): from 4.3 min to 12 min (both of those: 5 steps) on 16 vCPUs, summing to 42 min.", "r²SCAN+U single point with band energies, 3 runs (76 atoms, 54 k-points, bands at 82 k-points, spin-polarised): 3.8 to 9.4 min each on 16 vCPUs, summing to 17 min.", "Together these used 16 vCPU-hours."]}}